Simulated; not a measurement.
{"formula": "LaAuOTe", "space_group": "Cmme", "property": "band gap", "method": {"name": "HSE06, without phonons or spin–orbit coupling, but for the values that name the coupling", "program": "dft", "known_error": "In our tests on 150 semiconductors to which it gave 1 to 4 eV, HSE06 missed the measured gap by 0.3 eV on average, and was up to about 1 eV too narrow in ionic ones."}, "notes": ["HSE06's band edges were sought on its k-mesh, at points where the ground state's bands lie at or near their edges, and where its own levels pointed to a narrower gap. So a place that symmetry doesn't fix is usually taken from those bands, and is only rough.", "The change that spin–orbit coupling makes to the gap is from HSE06 made self-consistent with it.", "In our tests on 16 gaps under 4 eV, HSE06 with the coupling was 0.2 eV narrower than measured on average, and it can be 1 eV narrower in an ionic crystal.", "Coordinates of k are in the reciprocal axes of the conventional cell."], "structure": {"cell": {"a": 5.969, "b": 6.018, "c": 10.331}, "sites": [["La", "4g", 0, 0.25, 0.3872], ["Au", "4e", 0.25, 0.25, 0], ["O", "4b", 0.25, 0, 0.5], ["Te", "4g", 0, 0.25, 0.7881]], "relaxed_in": "r²SCAN", "starting_structure": "a calculated one from the Open Quantum Materials Database"}, "values": {"band_gap_eV": 1.17, "gap_type": "indirect", "valence_top_at": "zone-boundary point k = (0, 0, 0.5)", "conduction_bottom_at": "near k = (0.81, 0, 0)", "least_direct_gap_eV": 1.83, "least_direct_gap_at": "near k = (0.86, 0, 0)", "band_gap_with_spin_orbit_eV": 1.0, "least_direct_gap_with_spin_orbit_eV": 1.67}, "ground_state": {"method": "r²SCAN", "program": "dft", "energy_above_hull_meV_per_atom": 51, "band_gap_eV": 0.74, "band_gap_with_spin_orbit_eV": 0.61, "magnetic_order": "none"}, "notes_on_the_results": {"notes": ["The remaining notes are on the crystal's structure and ground state.", "The crystal's relaxation began in space group Pba2 with 16 atoms in the primitive cell, and ended within 0.03 Å of the higher symmetry of space group Cmme."]}, "run_times": {"this_property": ["HSE06 single point with band energies, 2 runs (8 atoms): 5 s (18 k-points, bands at 3 k-points) and 15 s (147 k-points, bands at 4 k-points) on 16 vCPUs (AMD EPYC).", "HSE06+SOC single point with band energies (8 atoms, 18 k-points, bands at 3 k-points): 37 s on 16 vCPUs (AMD EPYC).", "Together these used 15 vCPU-minutes."]}}